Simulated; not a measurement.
{"formula": "AgMgGaTe3", "space_group": "Cm", "property": "large polarons", "method": {"name": "r²SCAN+rVV10, by Fröhlich's model and Feynman's solution of it, from the band masses, the Born charges and the vibrations at Γ, with the response to a field in r²SCAN", "program": "dft", "known_error": "In our tests on six simple semiconductors and halides, the electrons' coupling lay within 20% of the value that follows from measurements in five (listed by Devreese, arXiv:cond-mat/0004497) and was half of it in CuCl (whose measured phonon we took from memory), and holes, edges of d or f bands and compounds of Pb, Bi or Po weren't tested."}, "notes": ["Spin–orbit coupling is left out. Where an edge is made of the levels of Te, other than s levels, it can change that carrier's mass severalfold, and the other values change with the mass.", "Masses are in electron masses, at the polar phonons' energy from each band edge, and α is the Fröhlich coupling. The model leaves out short-range forces, which can trap a carrier whatever its α.", "Here k is in the reciprocal vectors of the cell that is given.", "The remaining notes are on the crystal's structure and ground state.", "r²SCAN+rVV10 puts Cu's and Ag's filled d levels too high, so such a compound's gap is typically 0.6 to 1.1 eV too narrow, and can close."], "caution": "Some of these results are doubtful; see the notes after them.", "values": {"electron_frohlich_coupling": null, "electron_polaron_binding_meV": null, "electron_polaron_mass_m_e": null, "hole_frohlich_coupling": 0.609, "hole_polaron_binding_meV": 17, "hole_polaron_mass_m_e": 0.71, "mean_longitudinal_polar_phonon_meV": 27}, "structure": {"cell": {"a": 14.784, "b": 4.408, "c": 6.409, "beta": 115.9}, "sites": [["Ag", "2a", 0, 0, 0], ["Mg", "2a", 0.328, 0, 0.3292], ["Ga", "2a", 0.6594, 0, 0.6423], ["Te", "2a", 0.1619, 0, 0.8896], ["Te", "2a", 0.4988, 0, 0.2574], ["Te", "2a", 0.8239, 0, 0.5852]], "relaxed_in": "r²SCAN+rVV10", "starting_structure": "a calculated one, made by putting other elements into a structure from the Materials Project or the Crystallography Open Database and relaxing it with the learned potential PET-OMat"}, "ground_state": {"method": "r²SCAN+rVV10", "program": "dft", "energy_above_hull_meV_per_atom": 31, "magnetic_order": "none"}, "notes_on_the_results": {"notes": ["ε∞ is 7.93 and ε₀ is 10.2, and 1/ε∞ − 1/ε₀, as a mean over directions, is 0.0282. The longitudinal polar modes that screen most lie between 17 and 35 meV.", "Electrons, at Γ: the conductivity mass is 0.13, and α uses ⟨√m⟩² = 0.14. Summed over the polar modes, α is 0.24, and with a mean phonon of 27 meV the length √(ħ/2mω) is 32.0 Å. The polaron is bound by 6.4 meV, and its mass is 0.14. None of these numbers for the electrons counts as a value, since in r²SCAN+rVV10 another valley at a point near k = (0.67, 0, 0.32), or a flat stretch of the band, lies within 0.05 eV of their edge, and the model leaves that out.", "Holes, at the zone-boundary point k = (1, 0, 0): the conductivity mass is 0.60, and α uses ⟨√m⟩² = 0.95. Summed over the polar modes, α is 0.61, and with a mean phonon of 27 meV the length √(ħ/2mω) is 12.1 Å. The polaron is bound by 16.6 meV, and its mass is 0.71. With the band's anisotropy, the coupling is taken to add to the polaron's mass as α = 0.98 would in a round band. By direction and band, the masses run from about 0.23 to 6.8 or more, so one mass stands for them only roughly. At 0.47 Å⁻¹ from this edge the band is still within 0.04 eV of it, where even the heaviest fitted mass would put it 0.13 eV away. So these carriers are heavier along that way than the model takes them to be, and their values are rough.", "With so narrow a calculated gap, ε∞ and a light band's mass can be far off, and the polarons' values with them."]}, "run_times": {"this_property": ["r²SCAN+rVV10 finite-difference Γ-point phonons with their ground state (6 atoms, 192 k-points): 8 s on one H100 GPU.", "r²SCAN DFPT permittivity and Born charges with their ground state (6 atoms, 192 k-points, further k-points of its own for the field's response): 47 s on 16 vCPUs (AMD EPYC).", "r²SCAN+rVV10 single point with band energies, 5 runs (6 atoms, 135 k-points): from 12 s (bands at 11 k-points) to 32 s (bands at 105 k-points) on 4 vCPUs, summing to 1.7 min.", "r²SCAN+rVV10 single point with band energies (6 atoms, 135 k-points, bands at 11 k-points): 3 s on one H100 GPU.", "r²SCAN+rVV10 single point with band energies (6 atoms, 135 k-points, bands at 11 k-points): 6 s on 16 vCPUs (AMD EPYC).", "Together these used 21 vCPU-minutes and 11 s of an H100."]}}